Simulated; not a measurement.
{"formula": "Mg2(BO3)F", "space_group": "Pnma", "property": "point defect", "of": {"defect": "F vacancy"}, "method": {"name": "DD-RSH-CAM supercell at one k-point, with the atoms held where r²SCAN left them after a search in PBEsol, and corrected for its size", "program": "VASP 6.6.1, with our DFT code for the band gap and the permittivities, and pydefect 0.10.1 for the correction", "known_error": "Seven anion vacancies' levels were 0.2 eV from measured ones on average."}, "notes": ["Charges from +1 to −1 were calculated, in a supercell of 112 atoms whose images lie 11.2 Å apart. There, at one mean-value k-point, away from Γ, VASP relaxed six defect structures with PBEsol, and then, with r²SCAN, the best at each charge that the defect held. A relaxation stops, often at its first step in the second functional, once it is predicted to gain under 4 meV more in the first or 8 meV in the second, and that gain is counted. One that runs out of steps may have up to 50 meV left. The size correction (after Kumagai and Oba) uses a static permittivity of 5.9 to 9.1 by axis.", "In our tests on nine oxides of Zn, Cd or main-group metals, DD-RSH-CAM's gap was always wider than the measured one, by 0.7 eV on average. So this gap may be too wide, and levels may lie nearer one edge or both than is given.", "The remaining notes are on the crystal's structure and ground state.", "The gap in r²SCAN is typically 20 to 30% too narrow, by our tests."], "caution": "Some of these results are doubtful; see the notes after them.", "values": {"host_band_gap_eV": 9.27, "stable_charges": [1, 0, -1], "further_charges_may_be_stable": true, "transition_levels": [{"charges": "+1/0", "above_valence_band_eV": 6.2, "below_conduction_band_eV": 3.07}, {"charges": "0/-1", "above_valence_band_eV": 7.05, "below_conduction_band_eV": 2.22}]}, "structure": {"cell": {"a": 9.328, "b": 3.091, "c": 9.41}, "sites": [["Mg", "4c", 0.1017, 0.25, 0.1813], ["Mg", "4c", 0.1345, 0.25, 0.57], ["B", "4c", 0.173, 0.25, 0.87], ["O", "4c", 0.0285, 0.25, 0.8571], ["O", "4c", 0.2387, 0.25, 0.0025], ["O", "4c", 0.2569, 0.25, 0.7483], ["F", "4c", 0.0081, 0.25, 0.39]], "relaxed_in": "r²SCAN", "starting_structure": "a measured one from the Crystallography Open Database"}, "ground_state": {"method": "r²SCAN", "program": "our DFT code", "energy_above_hull_meV_per_atom": 4, "magnetic_order": "none"}, "notes_on_the_results": {"notes": ["VASP then ran DD-RSH-CAM on three of the defect's structures and on the perfect cell, with the atoms held. Those are the states that were stable in r²SCAN or might become so, and the hybrid hasn't tested any other charge. The valence-band top is the perfect cell's highest level, moved by r²SCAN's step from its k-point to the true top, and the gap of 9.3 eV is DD-RSH-CAM's by our DFT code. DD-RSH-CAM's share of exact exchange falls from 100% at short range to 39% at long range, which is the inverse of the crystal's electronic permittivity, and is half way between at 0.3 Å.", "As the Fermi level rises through the gap, the defect's charge goes from +1 to 0, then −1. (+1/0) lies 6.20 eV above the valence-band top and 3.07 eV below the conduction-band bottom. (0/−1) lies 7.05 eV above the valence-band top and 2.22 eV below the conduction-band bottom.", "Counting from the valence-band top, the study from r²SCAN's energies, in HSE06's gap of 6.5 eV, has (+1/0) at 4.22 eV; (0/−1) at 5.20 eV. That puts (+1/0) 2.32 eV and (0/−1) 1.34 eV below HSE06's conduction-band bottom.", "At a charge of +1, its 4 nearest Mg (at first 2.06 to 2.15 Å away) move about 0.2 Å outwards. At a charge of 0, with one unpaired electron, its 4 nearest Mg (at first 2.06 to 2.15 Å away) move by under 0.05 Å on average. At a charge of −1, its 4 nearest Mg (at first 2.06 to 2.15 Å away) move about 0.15 Å inwards.", "The study in r²SCAN has these doubts, which the hybrid hasn't tested. With the Fermi level at the conduction-band bottom, O on F's site and a distant vacancy of O together cost 1.0 eV less, so there this vacancy may turn into such a pair."]}, "run_times": {"this_property": ["Our DFT code, r²SCAN DFPT permittivity and Born charges with their ground state (28 atoms, 32 k-points, further k-points of its own for the field's response): 15 s on 16 vCPUs (AMD EPYC).", "Our DFT code, RPA@r²SCAN dielectric matrix at one q-point with its ground state (28 atoms, 3 k-points, 1,132 empty bands, 150 eV screening cutoff): 23 s on 16 vCPUs (AMD EPYC).", "Our DFT code, DD-RSH-CAM single point (28 atoms, 24 k-points): 58 s on 16 vCPUs (AMD EPYC).", "Our DFT code, DD-RSH-CAM's screened stand-in single point with band energies (28 atoms, 24 k-points, bands at 2 k-points): 1.7 min on 16 vCPUs (AMD EPYC).", "Our DFT code, r²SCAN single point (28 atoms, 32 k-points): 9 s on 4 vCPUs (AMD EPYC).", "Our DFT code, HSE06 single point with band energies (28 atoms, 24 k-points, bands at 2 k-points): 66 s on 16 vCPUs (AMD EPYC).", "Our DFT code, r²SCAN single point with band energies (28 atoms, 108 k-points, bands at 4 k-points): 21 s on 4 vCPUs (AMD EPYC).", "Our DFT code, r²SCAN DFPT Γ-point phonons, permittivity and Born charges with their ground state (28 atoms, 32 k-points, further k-points of its own for the field's response): 67 s on 16 vCPUs (AMD EPYC).", "pydefect, finite-size charge corrections, 7 runs: 2 to 3 s each on 4 vCPUs (AMD EPYC), summing to 16 s.", "Its runs, timed or not, include those on the perfect crystal, and the semilocal search for the defect's structures."]}}